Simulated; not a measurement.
{"formula": "ZnGeP2", "space_group": "I-42d", "property": "shifts of the vibrations at Γ with pressure", "method": {"name": "harmonic modes at Γ, from force constants by perturbation theory in r²SCAN, in cells with 2% less and more volume, with the shape and atoms relaxed", "program": "The DFT code, with our own scripts for the modes and their slopes", "known_error": "In our tests on 14 insulators without moments, half of 62 measured slopes, all under 10 cm⁻¹ per GPa, were met within 0.4, and nine in ten within 1.1."}, "notes": ["A Grüneisen parameter is −d ln ν/d ln V, and a slope is that times the frequency over the bulk modulus, both at zero pressure and 0 K.", "In our tests, two codes' Grüneisen parameters differed by up to 0.15 for lines above 170 cm⁻¹, and mostly by up to 0.4 for those from 90 to 150, and none under 90 was compared. For a line near 90 cm⁻¹ that pressure softens fast, they were −5.9 and −4.4.", "Polar modes are taken at their transverse frequencies.", "The remaining notes are on the crystal's structure and ground state.", "The gap in r²SCAN is typically 20 to 30% too narrow, by our tests."], "caution": "The crystal's structure or ground state is in some doubt; see the notes after the results.", "values": {"highest_mode_slope_cm-1_per_GPa": 6.1, "highest_mode_gruneisen_parameter": 1.31, "least_gruneisen_parameter_of_modes_from_50_cm-1": -0.6, "modes": [{"frequency_cm-1": 102, "symmetry": "E", "allowed_in": "Raman and infrared", "gruneisen_parameter": -0.6, "slope_cm-1_per_GPa": -0.7, "kinetic_energy_and_motion": "Zn 62%, P 20%, Ge 18%"}, {"frequency_cm-1": 124, "symmetry": "B2", "allowed_in": "Raman and infrared", "gruneisen_parameter": 0.4, "slope_cm-1_per_GPa": 0.7, "kinetic_energy_and_motion": "Zn 49%, Ge 39%"}, {"frequency_cm-1": 146, "symmetry": "E", "allowed_in": "Raman and infrared", "gruneisen_parameter": 0.2, "slope_cm-1_per_GPa": 0.4, "kinetic_energy_and_motion": "Ge 53%, Zn 29%, P 18%"}, {"frequency_cm-1": 204, "symmetry": "E", "allowed_in": "Raman and infrared", "gruneisen_parameter": 1.34, "slope_cm-1_per_GPa": 3.2, "kinetic_energy_and_motion": "Zn 52%, Ge 44%"}, {"frequency_cm-1": 326, "symmetry": "A1", "allowed_in": "Raman", "gruneisen_parameter": 1.28, "slope_cm-1_per_GPa": 4.9, "kinetic_energy_and_motion": "P 100%"}, {"frequency_cm-1": 328, "symmetry": "E", "allowed_in": "Raman and infrared", "gruneisen_parameter": 1.59, "slope_cm-1_per_GPa": 6.2, "kinetic_energy_and_motion": "P 81%, Zn 19%; stretches Zn–P"}, {"frequency_cm-1": 339, "symmetry": "B2", "allowed_in": "Raman and infrared", "gruneisen_parameter": 1.28, "slope_cm-1_per_GPa": 5.2, "kinetic_energy_and_motion": "P 74%, Zn 18%; stretches Zn–P"}, {"frequency_cm-1": 362, "symmetry": "E", "allowed_in": "Raman and infrared", "gruneisen_parameter": 1.34, "slope_cm-1_per_GPa": 5.7, "kinetic_energy_and_motion": "P 72%, Ge 24%; stretches Ge–P and Zn–P"}, {"frequency_cm-1": 376, "symmetry": "E", "allowed_in": "Raman and infrared", "gruneisen_parameter": 1.36, "slope_cm-1_per_GPa": 6.0, "kinetic_energy_and_motion": "P 74%, Ge 25%; stretches Ge–P"}, {"frequency_cm-1": 394, "symmetry": "B2", "allowed_in": "Raman and infrared", "gruneisen_parameter": 1.31, "slope_cm-1_per_GPa": 6.1, "kinetic_energy_and_motion": "P 82%, Ge 17%; stretches Ge–P"}], "other_modes_as_cm-1_and_gruneisen_parameter": [[126, 0.5], [245, 0.92], [322, 1.26], [363, 1.26], [384, 1.34]], "bulk_modulus_GPa": 85, "percent_change_of_axes_for_1_percent_of_volume": {"a": 0.34, "c": 0.32}}, "measured": ["The measured highest zone-centre phonon that isn't an LO mode is 399 cm⁻¹, by infrared or Raman spectroscopy (quoted by Tyuterev, arXiv:1910.02347, 2019).", "A measured frequency includes anharmonicity, which a harmonic one leaves out, and a mode that the measurement doesn't see can lie higher.", "Measured: bulk modulus 79 GPa (energy-dispersive x-ray diffraction in a diamond anvil cell)."], "structure": {"cell": {"a": 5.447, "c": 10.73}, "sites": [["Zn", "4a", 0, 0, 0], ["Ge", "4b", 0, 0, 0.5], ["P", "8d", 0.2542, 0.25, 0.125]], "relaxed_in": "r²SCAN", "starting_structure": "a measured one from the Crystallography Open Database"}, "ground_state": {"method": "r²SCAN", "program": "dft", "energy_above_hull_meV_per_atom": 0, "magnetic_order": "none"}, "notes_on_the_results": {"notes": ["A separate calculation of its harmonic spectrum, by frozen waves, found no imaginary mode at its own wavevectors.", "The remaining notes are on the crystal's structure and ground state.", "Learned potentials relaxed some other structures of this formula and put them higher, and DFT didn't calculate them, so one may still be lower."]}, "run_times": {"this_property": ["r²SCAN relaxation in a fixed cell, 5 runs (8 atoms, 245 k-points): from 11 s to 48 s (both of those: 1 step) on 4 vCPUs (Intel Xeon), summing to 2.6 min.", "r²SCAN DFPT Γ-point phonons with their ground state, 3 runs (8 atoms, 5×5×5 k-mesh): 33 to 73 s each on 16 vCPUs, summing to 2.7 min.", "Together these used 53 vCPU-minutes."]}}